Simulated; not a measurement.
{"material": "amorphous Ge₃₃Se₅₁Te₁₆", "nominal_atomic_percent": {"Ge": 33.0, "Se": 51.0, "Te": 16.0}, "how_its_cells_were_made": "A learned potential (a NEP) cooled 6 melts of about 100 atoms (starting temperature 1200 K) at 0.7 K/ps, under 0.3 GPa, and another, PET-MAD, annealed them. VASP, in r²SCAN+rVV10 without spin, then relaxed each glass's atoms and volume at 0 K. The melts were cooled under a load, which was chosen to bring six trial glasses near their measured densities. So fast a quench leaves more disorder than a real glass has, and the composition may really crystallise or unmix.", "cell": "Number 4 of 6. One cell's values scatter about the glass's.", "atoms_in_the_cell": {"Ge": 33, "Se": 51, "Te": 16}, "structure": {"method": "A learned potential's quench, last relaxed in r²SCAN+rVV10 by our DFT code.", "cubic_cell_side_angstrom": 14.48, "positions_angstrom": {"Ge": [[2.44, 12.99, 9.79], [1.26, 0.99, 12.32], [3.94, 9.34, 7.43], [6.8, 13.4, 1.18], [14.35, 7.0, 12.23], [10.55, 12.88, 5.86], [7.65, 5.63, 3.24], [5.21, 3.8, 12.38], [11.0, 10.78, 9.02], [10.95, 8.54, 11.74], [2.52, 12.47, 13.51], [13.2, 1.98, 9.85], [5.47, 7.33, 14.13], [5.08, 10.86, 14.03], [2.4, 5.71, 7.07], [1.75, 4.01, 10.55], [8.68, 5.4, 6.71], [9.98, 11.98, 12.31], [0.95, 3.59, 4.1], [0.94, 10.91, 7.0], [10.53, 2.91, 8.55], [12.55, 5.99, 13.57], [12.6, 7.67, 7.13], [4.52, 12.74, 6.72], [13.94, 11.5, 4.48], [14.18, 7.23, 4.02], [7.69, 0.43, 7.48], [14.33, 8.87, 0.68], [0.05, 0.66, 3.39], [7.94, 4.79, 14.32], [6.39, 14.13, 4.11], [6.7, 7.67, 7.46], [12.72, 12.05, 2.33]], "Se": [[11.69, 3.71, 10.48], [10.09, 13.71, 13.88], [12.83, 13.35, 5.73], [3.03, 10.92, 0.77], [4.78, 13.86, 2.39], [1.23, 13.13, 3.85], [7.08, 11.08, 0.81], [9.75, 8.87, 9.72], [12.76, 10.19, 7.56], [1.31, 3.35, 12.8], [13.58, 0.42, 11.59], [13.26, 8.93, 11.35], [0.75, 2.71, 8.82], [4.75, 12.81, 12.74], [7.59, 3.93, 12.12], [6.03, 9.68, 8.53], [11.86, 12.04, 10.83], [1.47, 14.39, 14.41], [6.53, 4.14, 1.66], [4.03, 5.58, 13.45], [8.36, 14.21, 2.82], [12.06, 8.05, 4.65], [0.68, 7.42, 6.19], [1.08, 13.26, 7.91], [4.53, 7.3, 6.27], [7.4, 5.77, 8.71], [7.09, 4.41, 5.23], [8.2, 2.6, 8.76], [9.41, 12.14, 7.86], [14.05, 2.06, 5.29], [9.75, 11.0, 4.66], [14.2, 5.2, 2.83], [7.85, 7.12, 14.08], [1.64, 2.16, 2.35], [10.0, 9.87, 13.44], [3.06, 0.56, 10.86], [10.82, 4.44, 6.73], [12.36, 7.52, 0.91], [1.47, 7.92, 13.71], [10.56, 6.28, 12.3], [3.37, 10.9, 5.66], [4.72, 12.5, 9.07], [2.93, 4.39, 5.1], [5.23, 9.05, 12.52], [0.9, 8.91, 2.83], [0.81, 6.17, 10.23], [6.64, 12.34, 5.68], [5.78, 1.42, 5.67], [11.85, 0.99, 8.17], [2.06, 9.37, 8.77], [3.66, 0.4, 6.15]], "Te": [[4.88, 1.87, 14.04], [10.4, 10.85, 2.2], [10.28, 5.63, 2.94], [4.51, 7.8, 2.02], [12.43, 0.19, 1.91], [12.51, 3.47, 14.25], [8.9, 7.9, 6.01], [9.58, 0.83, 5.62], [1.35, 11.39, 11.49], [7.59, 0.7, 13.8], [13.68, 11.27, 14.47], [10.04, 3.54, 1.07], [4.3, 3.99, 9.92], [6.9, 8.16, 3.26], [7.64, 0.2, 11.0], [7.72, 11.97, 11.05]]}}, "density": {"method": "The volume that VASP's r²SCAN+rVV10 gave after the learned potential's quench.", "known_error": "It was about 4% under the measured density in 32 chalcogenide glasses and films.", "g_per_cm3": 4.63}, "thermal_conductivity": {"method": "Calculated by the harmonic theory of Allen and Feldman, in r²SCAN+rVV10 without spin, by our plane-wave PAW DFT code. That relaxed the cell's atoms again at its volume, to 0.003 eV/Å, and found its force constants by perturbation theory, at 300 eV and Γ. They were interpolated to 4×4×4 wavevectors, with the long-ranged forces of the Born charges. A mode's diffusivity sums its couplings to the others by the heat flux, and we gave that sum's delta function a Gaussian's standard deviation of 0.38 meV, which is four spacings of the lower half of the modes. The modes have Bose–Einstein statistics, and the structure is frozen at every temperature. Anharmonicity, the long free paths of sound waves, any electrons' heat and a film's interfaces are left out.", "known_error": "It usually reads low, and it failed its check on changes. For about 35 chalcogenide glasses and films at room temperature, it gave a median of about 0.75 of the measured value, and 0.6 to 1.15 for eight in ten. Most bulk selenides read about 0.7, as did Ge₂Sb₂Te₅, the best-measured film, while one laboratory's films and two Te-rich glasses mostly read high. It followed the changes among bulk Ge–Ga–Se glasses, but among like tellurides it did worse than assuming none. Other temperatures are unchecked, and many such glasses soften or crystallise below 600 K.", "at_300_k_w_per_m_k": 0.147, "along_x_y_and_z_at_300_k_w_per_m_k": [0.134, 0.167, 0.141], "by_temperature_w_per_m_k": {"100 K": 0.131, "150 K": 0.14, "200 K": 0.144, "250 K": 0.146, "300 K": 0.147, "400 K": 0.148, "500 K": 0.149, "600 K": 0.149}}, "dielectric_response": {"method": "Perturbation theory in r²SCAN+rVV10 by our DFT code, on one shifted k-point, with the ions' part from the harmonic modes at Γ. One soft mode can dominate that part in a cell.", "known_error": "These weren't checked against measurements, and defect levels in a quenched cell's gap can inflate them. In 99 chalcogenide cells the electronic constant was a median 6% above that of a method in VASP, and the static one 9%. In this cell, the program warned that the k-points may be too few for this response.", "electronic_dielectric_constant": 8.74, "static_dielectric_constant": 12.9, "mean_born_charges_e": {"Ge": 2.39, "Se": -1.42, "Te": -0.42}}, "run_times": ["r²SCAN+rVV10 relaxation, perturbation theory with a field and Allen–Feldman sums in our DFT code (100 atoms): 1,139 s on 16 vCPUs (AMD EPYC)."]}